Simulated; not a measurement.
{"formula": "Sr2MgGa3Sn4", "space_group": "P-4m2", "property": "relaxed structure and formation energy", "method": {"name": "r²SCAN", "program": "dft", "known_error": "On alloys and other crystals with few anions or none in our tests, it missed measured formation enthalpies by 0.05 eV per atom and volumes by 1.5% on average. Its competing phases and elements may have used any of our builds. Put on one zero, their energies agreed within 0.13 meV per atom in nine of ten, but about one magnetic run in fifty ended in another state."}, "notes": ["A learned potential took the relaxation's first steps, and DFT finished it. No distortion of lower symmetry was looked for, except any that an order of spins or orbitals brings, so the crystal may be unstable against one.", "The values with spin–orbit coupling rest on a further run, with no atom moved. All the others leave it out.", "The hull is built from a list of measured and predicted phases of these elements, in the same method. Most of those were relaxed by a learned potential and then loosely by DFT, which in a few left the potential's cell as it was.", "The states at the Fermi level are averaged over about 0.1 eV.", "A label such as Ga1 counts that element's sites, in the structure's order.", "Our list of phases has no other structure of this formula, so none was compared.", "r²SCAN puts grey tin, the reference for Sn, about 0.1 eV per atom too far below white tin, the metal (against the real difference in Mehl et al., arXiv:2010.07168). So a metal's formation energy can be about 0.1 eV too high for each Sn atom, as our fit to measured intermetallics also finds, with a wide scatter. That changes its energy above the hull only where elemental Sn is a competing phase."], "values": {"formation_energy_eV_per_atom": -0.35, "energy_above_hull_meV_per_atom": 95, "cohesive_energy_eV_per_atom": 3.04, "band_gap_eV": 0.0, "states_at_fermi_level_per_eV_per_atom": 0.29, "unenhanced_sommerfeld_coefficient_mJ_per_K2_per_mol_of_atoms": 0.69, "density_g_per_cm3": 5.47, "volume_Å3_per_atom": 26.82, "magnetic_order": "none", "formation_energy_with_spin_orbit_eV_per_atom": -0.35, "band_gap_with_spin_orbit_eV": 0.0, "states_at_fermi_level_with_spin_orbit_per_eV_per_atom": 0.3, "dimensions_of_bonding": 3, "is_polar": false, "nearest_neighbours_Å": {"Ga–Sn": 2.67, "Mg–Sn": 2.87, "Sr–Sn": 3.65}, "neighbours": {"Sr": "8 Sn (4 at 3.65 and 4 at 3.76 Å), 2 Mg at 3.71 Å and 7 Ga (2 at 3.71, 4 at 3.78 and 1 at 3.96 Å) [1 more Sn at 4.18 Å]", "Mg": "4 Sn at 2.87 Å, 4 Ga at 3.52 Å and 4 Sr at 3.71 Å", "Ga1": "4 Sn at 2.87 Å, 4 Mg at 3.52 Å and 4 Sr at 3.71 Å", "Ga2": "5 Sn (1 at 2.67 and 4 at 2.81 Å) and 5 Sr (4 at 3.78 and 1 at 3.96 Å)", "Sn1 and Sn2": "4 Ga at 2.81 Å, 4 Sn at 3.52 Å and 4 Sr at 3.65 Å", "Sn3": "3 Ga (1 at 2.67 and 2 at 2.87 Å), 2 Mg at 2.87 Å and 4 Sr at 3.76 Å [1 more Sr at 4.18 Å]"}, "lowest_mixture_of_other_formulas": [{"formula": "SrGa4", "space_group": "I4/mmm", "share_of_atoms": 0.375, "formation_energy_eV_per_atom": -0.479, "structure_is_from": "the Materials Project"}, {"formula": "SrSn2", "space_group": "P6_3mc", "share_of_atoms": 0.375, "formation_energy_eV_per_atom": -0.604, "structure_is_by_analogy": true}, {"formula": "Mg2Sn", "space_group": "Fm-3m", "share_of_atoms": 0.15, "formation_energy_eV_per_atom": -0.26, "structure_is_from": "the Materials Project"}, {"formula": "Sn", "share_of_atoms": 0.1}], "energy_above_that_mixture_meV_per_atom": 95}, "structure": {"cell": {"a": 4.979, "c": 10.82}, "sites": [["Sr", "2g", 0, 0.5, 0.2537], ["Mg", "1a", 0, 0, 0], ["Ga", "1b", 0.5, 0.5, 0], ["Ga", "2g", 0, 0.5, 0.6201], ["Sn", "1c", 0.5, 0.5, 0.5], ["Sn", "1d", 0, 0, 0.5], ["Sn", "2g", 0, 0.5, 0.8672]], "relaxed_in": "r²SCAN", "before_relaxation": {"source": "a calculated one from the Alexandria database", "space_group": "P-4m2", "cell": {"a": 5.017, "c": 10.935}, "sites": [["Sr", "2g", 0, 0.5, 0.2536], ["Mg", "1a", 0, 0, 0], ["Ga", "1b", 0.5, 0.5, 0], ["Ga", "2g", 0, 0.5, 0.6204], ["Sn", "1c", 0.5, 0.5, 0.5], ["Sn", "1d", 0, 0, 0.5], ["Sn", "2g", 0, 0.5, 0.8667]]}}, "notes_on_the_results": {"notes": ["The formation energy is relative to fcc Sr (ferromagnetic in r²SCAN, unlike the real metal; the moments lower that metal by about 8 meV per Sr atom), hcp Mg, α-Ga and grey Sn.", "No moments survive from a start with parallel spins."]}, "run_times": {"relaxation_and_ground_state": ["The learned potential PET-MAD, first guess at the structure, which DFT may not use (10 atoms): 16 s on 4 vCPUs (AMD EPYC).", "r²SCAN single point, 4 runs (10 atoms): from 9 s (128 k-points, light settings) to 61 s (384 k-points) on 4 vCPUs, summing to 98 s.", "r²SCAN relaxation, 2 runs (10 atoms): 17 s (384 k-points, 4 steps) and 18 s (144 k-points, 7 steps) on 16 vCPUs (Intel Xeon).", "r²SCAN single point with band energies (10 atoms, 192 k-points, bands at 104 k-points): 14 s on 16 vCPUs (AMD EPYC).", "r²SCAN single point with density of states (10 atoms, 64 k-points, 512-point k-mesh for the density of states): 38 s on 4 vCPUs (Intel Xeon).", "r²SCAN+SOC single point with density of states (10 atoms, 64 k-points, 512-point k-mesh for the density of states): 21 s on 16 vCPUs (AMD EPYC).", "Together these used 29 vCPU-minutes."]}}